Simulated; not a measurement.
{"formula": "FrMgInF6", "space_group": "Imma", "property": "electric field gradients and quadrupole couplings", "method": {"name": "r²SCAN", "program": "dft", "known_error": "In our tests on 74 crystals, 83 quadrupole couplings of various elements lay typically 10% from the measured ones, and within 25% four times in five, though small ones can be far off."}, "notes": ["The gradients are for atoms at rest. Vzz is the tensor's principal value of largest size. A coupling is the size of eQVzz/h, for the isotope's tabulated quadrupole moment Q (Stone, IAEA, INDC(NDS)-0833, 2021). A site's number counts its element's sites in the structure's order.", "Spin–orbit coupling is left out, which can move the gradients at and beside In. In our tests it moved some heavy elements' by next to nothing, and Bi's in Bi₂Se₃ by over half.", "We haven't compared a gradient at Fr with measurement, so the known error doesn't cover it.", "The remaining notes are on the crystal's structure and ground state.", "Nearly all the compounds of Fr from which the hull is built are copies of like elements' compounds, so a missing competing phase is likelier than usual.", "The gap of a halide in r²SCAN is typically 25 to 35% too narrow, by our tests."], "values": {"sites": {"Fr": {"Vzz_1e21_V_per_m2": -3.1, "asymmetry": 0.6}, "Mg": {"Vzz_1e21_V_per_m2": -1.48, "asymmetry": 0.01, "isotope": "25Mg", "quadrupole_coupling_size_MHz": 7.14, "highest_NQR_line_MHz": 2.14}, "In": {"Vzz_1e21_V_per_m2": 7.41, "asymmetry": 0.59, "Vzz_axis": "towards a neighbouring F", "isotope": "115In", "quadrupole_coupling_size_MHz": 138, "highest_NQR_line_MHz": 22.4}, "F1": {"Vzz_1e21_V_per_m2": 3.9, "asymmetry": 0.36}, "F2": {"Vzz_1e21_V_per_m2": 8.37, "asymmetry": 0.47}, "F3": {"Vzz_1e21_V_per_m2": 8.12, "asymmetry": 0.23}}}, "structure": {"cell": {"a": 7.433, "b": 7.732, "c": 10.634}, "sites": [["Fr", "4e", 0, 0.25, 0.5987], ["Mg", "4c", 0.25, 0.25, 0.25], ["In", "4a", 0, 0, 0], ["F", "4e", 0, 0.25, 0.3006], ["F", "4e", 0, 0.25, 0.9183], ["F", "16j", 0.204, 0.0661, 0.1214]], "relaxed_in": "r²SCAN", "starting_structure": "a guess, made by putting other elements into another crystal's structure, with its cell estimated from like compounds, by learned potentials and a fit to DFT's volumes"}, "ground_state": {"method": "r²SCAN", "program": "dft", "energy_above_hull_meV_per_atom": 0, "magnetic_order": "none"}, "notes_on_the_results": {"notes": ["By Löwdin's projections, In's p orbital along the axis of Vzz holds 0.33 electrons, and the two across it 0.34 each on average. These counts move charge from anions to cations, so they compare only between sites with like neighbours, and to about 0.03 electron. In our tests an imbalance of under 0.2 electron followed the gradient poorly."]}, "run_times": {"this_property": ["r²SCAN single point with electric field gradients (18 atoms, 5×5×5 k-mesh): 48 s on 4 vCPUs (Intel Xeon).", "r²SCAN single point (18 atoms, 5×5×5 k-mesh): 69 s on 4 vCPUs (Intel Xeon).", "Together these used 7.8 vCPU-minutes."]}}